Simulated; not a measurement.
{"formula": "NiV2O4(SeO3)2", "space_group": "P-1", "property": "magnetic ground state among collinear orders", "method": {"name": "r²SCAN+U (U = 2.4 eV on Ni and 1 eV on V)", "program": "dft", "known_error": "On oxides and halides with a U in our tests, it told rightly whether a magnet has a net moment or is an antiferromagnet in 158 of 184, missed measured ordered moments by 0.3 μB on average, and gave an order to 10 of 11 that really have none. Its competing phases and elements may have used one too. Put on one zero, their energies agreed within 0.13 meV per atom in nine of ten, but about one magnetic run in fifty ended in another state."}, "notes": ["The moments are spins alone, and a site's is that within a sphere whose radius is about 0.4 of its atom's shortest bond.", "In our tests on oxides of divalent Mn or Ni, the gap in r²SCAN with a U was mostly too narrow, by up to 1.8 eV."], "caution": "Some of these results are doubtful; see the notes after them.", "values": {"magnetic_order": "antiferromagnetic", "kind_of_order_is_decided_in_this_method": true, "net_moment_μB_per_formula_unit": 0.0, "site_moments_μB": {"Ni": [1.7, -1.7], "V": [0.03, -0.03]}, "list_of_orders": [{"order": "the ground state's order (spins opposed in none of the Ni–Ni pairs at 4.87 Å, all at 6.30 Å and all at 6.56 Å)", "energy_meV_per_magnetic_atom": -1.5}, {"order": "spins opposed in none of the Ni–Ni pairs at 4.87 Å, none at 6.30 Å and all at 6.56 Å", "energy_meV_per_magnetic_atom": -1.2}, {"order": "spins opposed in all of the Ni–Ni pairs at 4.87 Å, none at 6.30 Å and none at 6.56 Å", "energy_meV_per_magnetic_atom": -0.7}, {"order": "spins opposed in all of the Ni–Ni pairs at 4.87 Å, all at 6.30 Å and none at 6.56 Å", "energy_meV_per_magnetic_atom": -0.3}, {"order": "parallel spins", "energy_meV_per_magnetic_atom": 0}]}, "structure": {"cell": {"a": 4.874, "b": 6.298, "c": 6.561, "alpha": 80.39, "beta": 68.73, "gamma": 73.39}, "sites": [["Ni", "1a", 0, 0, 0], ["V", "2i", 0.2878, 0.1129, 0.3653], ["Se", "2i", 0.4057, 0.6208, 0.2468], ["O", "2i", 0.169, 0.8191, 0.4408], ["O", "2i", 0.2208, 0.1429, 0.135], ["O", "2i", 0.2177, 0.6774, 0.0697], ["O", "2i", 0.2942, 0.3933, 0.4084], ["O", "2i", 0.3357, 0.0163, 0.702]], "relaxed_in": "r²SCAN+U (U = 2.4 eV on Ni and 1 eV on V)", "starting_structure": "a calculated one from the Open Quantum Materials Database"}, "ground_state": {"method": "r²SCAN+U", "program": "dft", "energy_above_hull_meV_per_atom": 0}, "notes_on_the_results": {"notes": ["By their coarse meshes of k-points, the list's energies can be several meV off.", "Spins are parallel out to 4.87 Å, and opposed in all of the Ni–Ni pairs at 6.30 Å and in all at 6.56 Å. The spins form alternating (011) layers, 4.4 Å apart.", "This is the lowest state found from nine collinear starts. The list's distances and energies, per Ni, are from rougher runs with fewer k-points, on the structure relaxed from parallel spins. With the full k-points, and relaxed only where that promised a gain, this state lies 1.5 meV per Ni below parallel spins. Relaxing this order promised next to no gain, so its structure is the one to which the parallel start relaxed. The list leaves out further states, from −0.2 up."]}}